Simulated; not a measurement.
{"formula": "Ti2FeIn", "space_group": "P4/mmm", "property": "orbital make-up of the electronic states", "method": {"name": "r²SCAN, with Löwdin's projections of the states", "program": "our DFT code", "known_error": "In our tests on 61 crystals, our DFT code and VASP agreed within 0.05 eV on a centre and 1 point on a share nine times in ten, but another choice of orbitals often changes a share by 10 to 60% of itself, and typically moves a centre by 0.1 eV, or by 0.3 for an early metal's d and 0.7 for a metal's p."}, "notes": ["Our DFT code projects the states on free atoms' orbitals, made orthogonal by Löwdin's method, and our own script averages over energy, so counts and shares are approximate.", "A shell's centre is the mean energy of the middle 80% of its filled states, over all its element's atoms, and its marks are the means around their 10% and 90% points. Its count includes its share of the bonds, so a formally empty shell has one too.", "Energies are from the Fermi level, and states are counted down to −12 eV, or −17 for Ti 3d, In 5s and In 5p. A shell may have gaps between its marks, so its centre is a mean and needn't be a level. Weight in a distant band can pull a mark far out, and the centre too.", "Densities of states are of both spins, and are converged to about 5%, except beside narrow peaks and in dips. Those at the Fermi level are averaged over about 0.1 eV, so beside a steep edge they take in its tail.", "The rest of the states lies in shells that aren't named, such as most elements' outer s, or in no orbital, as between the atoms. Most metals' empty p shells aren't projected on, so their neighbours' counts and shares take in part of that weight.", "These states are calculated without spin–orbit coupling, which would split In 5p.", "The remaining notes are on the crystal's structure and ground state.", "r²SCAN puts the magnetic metals Cr, Fe and Co too low in energy beside many of their compounds, so one that has been made can seem unstable, most of all where that element is among its competing phases.", "r²SCAN can give a metal moments that are too large, or that the real one lacks, and can choose the wrong order."], "caution": "The crystal's structure or ground state is in some doubt; see the notes after the results.", "values": {"filled_shells": {"Ti 3d": {"electrons_per_atom": 2.9, "centre_eV": -1.94, "lower_mark_eV": -4.0, "upper_mark_eV": -0.5}, "Fe 3d": {"electrons_per_atom": 6.8, "centre_eV": -2.38, "lower_mark_eV": -3.7, "upper_mark_eV": -1.0}, "In 5s": {"electrons_per_atom": 1.1, "centre_eV": -6.43, "lower_mark_eV": -8.9, "upper_mark_eV": -3.1}, "In 5p": {"electrons_per_atom": 2.6, "centre_eV": -3.17, "lower_mark_eV": -6.9, "upper_mark_eV": -1.0}}, "states_at_the_fermi_level_per_eV_per_atom": 0.57, "mean_states_per_eV_per_atom_in_ranges_from_the_fermi_level": {"−1.5 to 0 eV": 0.77, "−0.3 to 0 eV": 0.52, "0 to 0.3 eV": 0.75, "0 to 1.5 eV": 1.17}, "shares_at_the_fermi_level_percent": {"Ti 3d": 69, "Fe 3d": 15, "In 5p": 7, "In 5s": 1, "the rest": 9}, "states_at_the_fermi_level_per_eV_per_atom_of_its_element": {"Ti 3d": 0.79, "Fe 3d": 0.34, "In 5s": 0.018, "In 5p": 0.15}}, "structure": {"cell": {"a": 3.151, "c": 6.631}, "sites": [["Ti", "2g", 0, 0, 0.2074], ["Fe", "1c", 0.5, 0.5, 0], ["In", "1d", 0.5, 0.5, 0.5]], "relaxed_in": "r²SCAN", "starting_structure": "a calculated one from the Alexandria database"}, "ground_state": {"method": "r²SCAN", "program": "our DFT code", "energy_above_hull_meV_per_atom": 20, "magnetic_order": "antiferromagnetic"}, "notes_on_the_results": {"notes": ["Within 1.5 eV of the Fermi level the density of states, per eV and atom and averaged over about 0.1 eV, is highest (1.62) at +0.70 eV. Within 1.5 eV of the Fermi level it is lowest (0.47) at −0.35 eV.", "The remaining notes are on the crystal's structure and ground state.", "The crystal's relaxation moved far from the starting structure."]}, "run_times": {"this_property": ["Our DFT code, r²SCAN single point with density of states (8 atoms, 363 k-points, 2,205-point k-mesh for the density of states, spin-polarised): 14 s on 16 vCPUs (AMD EPYC)."]}}